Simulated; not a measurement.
{"step": "CH* → C* + H*", "covered_by": "Cl*, 6 in the cell, or 4.8 a nm²", "face": "tetragonal WSi₂(112)", "about": "Part of a network of reactions for the thermal atomic layer deposition of WSi2 on itself. The slab was cut from the crystal at rev-vdW-DF2's lattice (a = 3.226, c = 7.858 Å), and is 8.4 Å thick, with its lowest 57% of atoms held and Si outermost. In rev-vdW-DF2 it had the lowest surface energy of 19 endings of 9 low-index faces that aren't polar, each in its smallest cell, at chemical potentials midway between those of the film's equilibria with its two neighbouring solids. In rev-vdW-DF2's tests of this slab with Cl, CO and an adatom, a finer k-mesh than the energies' moved an energy of adsorption by up to 0.005 eV (0.3%), a wider cell (where the site was the same) by 0.04 eV (2.4%), and more held layers by 0.09 eV (5.5%), where the percentages are of those energies' mean size. Its outer atoms shift off their symmetric places, in patterns that lie within 0.02 eV a cell of one another. The film is taken to be this form of the crystal, though it may grow in another, or be amorphous.", "method": "Plane-wave PAW DFT in our DFT code. rev-vdW-DF2 made the structures and vibrations, from starts that learned potentials proposed, and r²SCAN+rVV10, optB88-vdW and RPBE are single points on those structures. optB88-vdW is close kin to rev-vdW-DF2, so their agreement shows little. RPBE has no dispersion, so it binds large fragments too weakly, to the slab and to each other. A star marks what is adsorbed. Energies are electronic, with no zero-point energy unless they say so. PET-MAD ran with D3 dispersion. The slab is W24Si60, with its lowest 48 atoms held, in a cell of 1.24 nm² by 25 Å, with a dipole correction. Its k-mesh is 2×2 shifted for structures and 3×3 for energies, which are extrapolated from a Gaussian smearing of 0.2 eV. Each energy had a search for lower electronic states. rev-vdW-DF2's also tested for a magnet, and the other methods have spin only where it found one. In a bond or a structure the slab's atoms are marked (s) and the layer's (l), and z is from the slab's highest atom under the layer alone. Atoms count as bonded within 1.22 times the sum of their covalent radii plus 0.1 Å, and hollows of different stacking aren't told apart. Wavenumbers are with the slab held still, so by the reduced mass the stretch of a bond to one of its atoms is too low, by up to about half where that atom is much the lighter. The layer is held still too, so the stretch of a heavy atom's bond to one of its light atoms can be several times too low. The layer's copies are spectators, and whatever the equation names is added to them. Every structure has that same count, which stay whole on the slab but are arranged anew, and its energy is taken against the layer alone, as its own search arranged it, which needn't be the lowest way. What is added can squeeze the spectators into the rest of a small cell, which can cost more than on a wide face at this coverage. Only a metal atom that is added, bare or in a complex, may bond to spectators, and not if one of its ligands is their like. Any other bond to one counts as another species, and so as another step. Whether such a layer would form, or last at a process's temperature, isn't tested here. Each reactant and product is at its lowest found, in a cell of its own with the whole layer.", "the_layer_alone_in_rev-vdW-DF2": {"copies_by_their_bonds": {"Cl to 1 Si": 6}}, "search": "The learned potential PET-MAD began 18 scans and 40 guesses with the bonds half made, tried tops in 64 further arrangements of the spectators, and refined the lowest. DFT tried 1 of its lowest paths, and a lower one may exist. Moves between sites, of the spectators too, are taken to be faster than the step.", "known_errors": ["Against 15 barriers of small molecules on Ru, Rh, Ir and NiAl, derived from measurements (three are those of functionals that match molecular beams, one of them RPBE), the mean absolute error was 0.41 eV (46% of the mean size) in rev-vdW-DF2, 0.50 (55%) in r²SCAN+rVV10, 0.35 (39%) in optB88-vdW and 0.16 (18%) in RPBE. On average rev-vdW-DF2 put the 7 from the gas 0.56 eV (77%) too low, the 5 splittings on the surface 0.29 eV (31%) too low and the 3 recombinations 0.28 eV (22%) too high. In rev-vdW-DF2, 29 differences between them of over 0.2 eV (0.87 on average) were 58% off, and 86% had the right sign. So rev-vdW-DF2 missed our pass mark (0.2 eV and 25%, with differences under 50% off and 85% right in sign). RPBE met it. Trends between faces are barely tested. No measured case had a halogen, a precursor or a large ligand, or was on Mo or a silicide.", "That check is of clean faces. Among spectators only two values were checked, water's binding among O on Ru and CO's barrier to burning among O on Rh (with 0.44 of a layer, against the measured 0.5), and the mean absolute error was 0.18 eV (20% of the mean size) in rev-vdW-DF2, 0.33 (37%) in r²SCAN+rVV10, 0.18 (21%) in optB88-vdW and 0.27 (30%) in RPBE. These are too few for a pass.", "A lower arrangement may exist. A fragment that is no step's reactant has seldom had such a start.", "Of 161 random states and tops on covered faces, a search twice as long from another seed found one lower by over 0.1 eV for 29 (18%), by 1.12 eV at most, and only a higher one for 25. It found one for 1 of the 2 that had none.", "In 14 random cases with no spin in the narrower cells, VASP's r²SCAN+rVV10 gave the saddles' heights over their two ends within 0.008 eV of this program's on average (1.0% of their mean size), and 0.04 eV at worst."], "outcome": "The top is a saddle that was converged on DFT's forces, with a negative curvature along its mode. DFT relaxations from its two sides gave the structures before and after it. Those could stop at 0.05 eV/Å, so either may be a shelf and no true minimum.", "top_above_the_reactants_eV": {"covered": {"rev-vdW-DF2": 1.83, "r²SCAN+rVV10": 1.94, "optB88-vdW": 1.86, "RPBE": 1.87, "range": "0.11 eV, 6% of their mean size (0.11 eV without RPBE)"}, "clean": {"rev-vdW-DF2": 1.89, "r²SCAN+rVV10": 2.04, "optB88-vdW": 1.91, "RPBE": 1.91}}, "top_above_the_products_eV": {"covered": {"rev-vdW-DF2": 0.62, "r²SCAN+rVV10": 0.68, "optB88-vdW": 0.63, "RPBE": 0.61, "range": "0.07 eV, 11% of their mean size (0.06 eV without RPBE)"}, "clean": {"rev-vdW-DF2": 1.08, "r²SCAN+rVV10": 1.17, "optB88-vdW": 1.15, "RPBE": 1.12}}, "reaction_energy_eV": {"covered": {"rev-vdW-DF2": 1.21, "r²SCAN+rVV10": 1.26, "optB88-vdW": 1.23, "RPBE": 1.26, "range": "0.05 eV, 4% of their mean size (0.05 eV without RPBE)", "signs": "agree"}, "clean": {"rev-vdW-DF2": 0.81, "r²SCAN+rVV10": 0.87, "optB88-vdW": 0.76, "RPBE": 0.8}}, "rise_of_the_top_from_the_clean_face_eV": {"rev-vdW-DF2": 0.01, "r²SCAN+rVV10": 0.01, "optB88-vdW": -0.03, "RPBE": 0.17, "range": "0.20 eV, of values near zero (0.04 eV without RPBE)", "signs": "too near zero to tell"}, "rates": {"about": "By transition-state theory, at kT/h over the highest in free energy of the top and the two sides, with no tunnelling, diffusion or count of equivalent paths. Where two fragments meet, a constant is per site, and is to be multiplied by both coverages. The adsorbate's atoms vibrate harmonically on a rigid slab, with imaginary modes and those under 50 cm⁻¹ raised to that, which understates the entropy of what is loosely bound. They leave out the layer's own vibrations and the entropy of its arrangements.", "°C": [200, 300, 400], "forward": {"rev-vdW-DF2_zero_point_change_to_the_top_eV": -0.15, "rev-vdW-DF2_prefactor_over_the_top_at_300_°C_per_s": "1.4e+13", "log10_rate_constant_per_s": {"rev-vdW-DF2": [-4.8, -1.6, 0.7], "r²SCAN+rVV10": [-6.0, -2.6, -0.2], "optB88-vdW": [-5.2, -1.9, 0.4], "RPBE": [-5.3, -2.0, 0.3], "range": [1.2, 1.0, 0.9], "range_without_RPBE": [1.2, 1.0, 0.9]}}, "backward": {"rev-vdW-DF2_zero_point_change_to_the_top_eV": -0.05, "rev-vdW-DF2_prefactor_over_the_top_at_300_°C_per_s": "1.1e+13", "log10_rate_constant_per_s": {"rev-vdW-DF2": [6.9, 8.0, 8.8], "r²SCAN+rVV10": [6.2, 7.5, 8.3], "optB88-vdW": [6.7, 7.9, 8.7], "RPBE": [7.0, 8.1, 8.9], "range": [0.8, 0.6, 0.6], "range_without_RPBE": [0.7, 0.5, 0.5]}}}, "in_rev-vdW-DF2": {"apart": {"CH*": "C to 2 Si and 1 W", "C*": "C to 2 Si and 1 W", "H*": "H to 1 W"}, "along_the_path": {"before": {"eV_against_the_top_on_the_structures_mesh": -1.82, "parting_C1–H2_Å": 1.1, "bonded": "C to 2 Si and 1 W"}, "top": {"eV_against_the_top_on_the_structures_mesh": 0.0, "parting_C1–H2_Å": 1.87, "bonded": "C to 2 Si and 1 W; H to 1 W"}, "after": {"eV_against_the_top_on_the_structures_mesh": -0.43, "parting_C1–H2_Å": 2.33, "bonded": "C to 2 Si and 1 W; H to 1 Si and 1 W"}}, "at_the_top": {"bonds_to_the_slab_Å": {"C1–Si(s)": [1.79, 1.82], "C1–W(s)": [2.14], "H2–W(s)": [1.78]}, "bader_charge_e": -2.04, "bader_charges_e": {"C1": -1.85, "H2": -0.19}, "work_function_eV": {"the_layer_alone": 5.74, "with_it": 5.71}, "wavenumbers_cm-1": "643i 367 410 459 845 1761", "to_the_nearest_spectators_Å": ["H2–Cl(l) 2.59", "C1–Cl(l) 3.25", "C1–Cl(l) 4.46"], "structure_Å": "C1 0.00 0.00 0.23; H2 -1.77 -0.57 0.48; W(s) -1.53 -0.22 -1.25; Si(s) 1.06 -1.21 -0.57; Si(s) 0.24 1.80 0.38; Cl(l) -3.28 -1.91 2.09; Cl(l) -0.23 2.51 2.27; Cl(l) 3.52 -1.98 2.10"}}, "doubts": ["Some of these results are doubtful; see the notes after them."], "notes_on_the_results": {"doubts": ["CH* on the clean face moves distant atoms of the slab by up to 0.43 Å, so its energy may include a change of the face itself.", "C* on the clean face moves distant atoms of the slab by up to 0.41 Å, so its energy may include a change of the face itself.", "The top, with the layer, moves an atom of the slab by about 0.76 Å, so it doesn't simply lie on the face as that was cut."]}, "run_times": ["a search for a fragment's layers with the learned potential PET-MAD (102 atoms): 2,910 s on 16 vCPUs (AMD EPYC).", "anneals by molecular dynamics, and relaxations with a learned potential, and not DFT (90 atoms): 103 s on one shared H100.", "relaxations with a learned potential, and not DFT (90 atoms): 1 s on one shared H100.", "rev-vdW-DF2 relaxation of a slab in our DFT code, 3 runs (90 atoms): 65 to 99 s each on 16 vCPUs (AMD EPYC, Intel Xeon).", "rev-vdW-DF2 single point on a slab in our DFT code, with a search for lower electronic states, 3 runs (90 to 92 atoms): 26 to 297 s each on 16 vCPUs (AMD EPYC).", "a search for a fragment's poses with the learned potential PET-MAD (86 atoms): 126 s on 16 vCPUs (AMD EPYC).", "a search for a step's saddles with the learned potential PET-MAD, 2 runs (86 to 92 atoms): 843 to 1,166 s each on 16 vCPUs (AMD EPYC, Intel Xeon).", "a search for a fragment's poses among spectators with the learned potential PET-MAD (92 atoms): 283 s on 16 vCPUs (AMD EPYC).", "rev-vdW-DF2 search for a saddle and its ends in our DFT code, with the learned potential PET-MAD choosing the steps (92 atoms): 402 s on 16 vCPUs (AMD EPYC).", "r²SCAN+rVV10 single point on a slab in our DFT code, with a search for lower electronic states, 2 runs (90 to 92 atoms): 116 to 398 s each on 16 vCPUs (AMD EPYC, Intel Xeon).", "optB88-vdW single point on a slab in our DFT code, with a search for lower electronic states, 2 runs (90 to 92 atoms): 46 to 95 s each on 16 vCPUs (AMD EPYC, Intel Xeon).", "RPBE single point on a slab in our DFT code, with a search for lower electronic states, 2 runs (90 to 92 atoms): 32 to 36 s each on 16 vCPUs (AMD EPYC).", "rev-vdW-DF2 force constants of an adsorbate by finite differences in our DFT code (92 atoms): 292 s on 16 vCPUs (Intel Xeon)."]}